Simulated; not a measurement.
{"formula": "RuP2", "space_group": "Pnnm", "property": "relaxed structure and ground state", "method": {"name": "r²SCAN", "program": "ABINIT 10.8.3", "in_general": "The crystal is relaxed with density functional theory in ABINIT, a plane-wave PAW code, using r²SCAN, a meta-GGA functional, with spin. DFT starts from a learned potential's guess (PET-MAD or PET-OMat) where that lies near the starting structure, and from the starting structure too where the guess goes far. A few collinear magnetic orders are tried wherever a moment survives, and the relaxation keeps the starting symmetry unless such an order lowers it. All this is at 0 K, for perfectly ordered crystals, without zero-point energy, spin–orbit coupling, a Hubbard U or long-range dispersion forces. ABINIT's PAW files are the JTH set, which was made with PBE."}, "structure": {"cell": {"a": 5.123, "b": 5.91, "c": 2.9}, "sites": [["Ru", "2a", 0, 0, 0], ["P", "4g", 0.1624, 0.3738, 0]], "relaxed_in": "r²SCAN", "starting_structure": "a measured one from the Crystallography Open Database", "before_relaxation": {"space_group": "Pnnm", "cell": {"a": 5.117, "b": 5.892, "c": 2.871}, "sites": [["Ru", "2a", 0, 0, 0], ["P", "4g", 0.1617, 0.3727, 0]]}}, "values": {"volume_Å3_per_atom": 14.63, "density_g_per_cm3": 6.17, "formation_energy_eV_per_atom": -0.678, "band_gap_eV": 0.58, "least_direct_gap_eV": 1.1, "magnetic_order": "none"}, "measured": ["Measured at an unlisted temperature: a = 5.117 Å, b = 5.892 Å and c = 2.871 Å (Acta Chemica Scandinavica A 31, 253, 1977; COD 9009913). The relaxed volume is 1.4% larger. In the measured cell, the relaxed fractional coordinates put every atom within 0.01 Å of its measured place."], "notes_on_the_results": {"notes": ["Relaxed RuP₂: space group Pnnm, 6 atoms in the primitive cell, 14.63 Å³ per atom, 6.17 g/cm³", "Neighbours: Ru has 6 P (2 at 2.36 and 4 at 2.38 Å) and 2 Ru at 2.90 Å [RuP₆ octahedron, angles 75 to 105°]. P has 1 P at 2.24 Å and 3 Ru (1 at 2.36 and 2 at 2.38 Å).", "Formation energy: −0.678 eV per atom, from hcp Ru (space group P6_3/mmc) and black P (space group Cmce; measured enthalpies start from red P or else from white P, which lies higher).", "Magnetism: no moments survive from a start with parallel spins.", "Band gap (r²SCAN): 0.58 eV, indirect, from a point near k = (0.5, 0.5, 0.14) to a point near k = (0, 0, 0.23). The least direct gap is 1.10 eV, at a point near k = (0, 0.26, 0.24). Here k is in the reciprocal axes of the conventional cell."]}, "run_times": {"this_calculation": ["ABINIT, r²SCAN single point, 3 runs (6 atoms): from 60 s (256 k-points) to 95 s (224 k-points) on 16 vCPUs (Intel Xeon), summing to 3.7 min.", "The learned potential PET-OMat, finite-difference Hessian to precondition DFT's relaxation (6 atoms): 11 s on 4 vCPUs (AMD EPYC).", "ABINIT, r²SCAN relaxation (6 atoms, 108 k-points, 3 steps): 2.6 min on 16 vCPUs (Intel Xeon).", "ABINIT, r²SCAN single point with band energies (6 atoms, 224 k-points, bands at 304 k-points): 2.0 min on 16 vCPUs (Intel Xeon).", "Together these used 2.2 vCPU-hours."]}}